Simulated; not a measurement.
{"formula": "C6H9Cl3N2O5Sn", "space_group": "P-1", "property": "relaxed structure and formation energy", "method": {"name": "r²SCAN+rVV10", "program": "dft", "known_error": "On molecular and organic crystals with hydrogen in our tests, none with a Hubbard U, it put 14 formation energies 0.1 eV per atom below their measured enthalpies, and made volumes 5% too small, on average. Its competing phases and elements may have used any of our builds. Put on one zero, their energies agreed within 0.13 meV per atom in nine of ten, but about one magnetic run in fifty ended in another state."}, "notes": ["DFT took every step of the relaxation. No distortion of lower symmetry was looked for, except any that an order of spins or orbitals brings, so the crystal may be unstable against one.", "The values with spin–orbit coupling rest on a further run, with no atom moved. All the others leave it out.", "The hull is built from a list of measured and predicted phases of these elements, in the same method. Most of those were relaxed by a learned potential and then loosely by DFT, which in a few left the potential's cell as it was.", "The formation energy leaves out zero-point energy, which matters with so much hydrogen, and in our tests those of compounds rich in N–H bonds lay 0.06 to 0.19 eV per atom below their measured enthalpies.", "The cohesive energy is relative to free atoms, and not to free molecules.", "An organic compound can lie far above the hull and still keep, since its bonds change only over high barriers.", "The groups are judged by their atoms' distances, and leave out bonds to metals.", "A label such as N1 counts that element's sites, in the structure's order.", "Our list of phases has no other structure of this formula, so none was compared.", "In a crystal of molecules, the gap in r²SCAN+rVV10 was typically 35 to 45% narrower than by G₀W₀ in our tests."], "caution": "Some of these results are doubtful; see the notes after them.", "structure": {"cell": {"a": 7.348, "b": 7.945, "c": 11.236, "alpha": 81.25, "beta": 83.23, "gamma": 86.16}, "sites": [["N", "2i", 0.1964, 0.3231, 0.426], ["N", "2i", 0.2364, 0.5768, 0.3356], ["H", "2i", 0.0467, 0.4009, 0.1744], ["H", "2i", 0.1421, 0.2139, 0.8569], ["H", "2i", 0.2028, 0.2255, 0.2087], ["H", "2i", 0.1767, 0.1964, 0.4405], ["H", "2i", 0.2581, 0.6741, 0.2659], ["H", "2i", 0.2272, 0.3637, 0.6074], ["H", "2i", 0.2797, 0.6931, 0.4903], ["H", "2i", 0.2849, 0.4219, 0.1311], ["H", "2i", 0.3707, 0.2196, 0.8542], ["Sn", "2i", 0.3035, 0.9301, 0.7729], ["C", "2i", 0.1587, 0.8039, 0.0183], ["C", "2i", 0.1834, 0.3634, 0.2011], ["C", "2i", 0.2043, 0.4197, 0.3176], ["C", "2i", 0.226, 0.4184, 0.5138], ["C", "2i", 0.2516, 0.5795, 0.4561], ["C", "2i", 0.3694, 0.8033, 0.0196], ["O", "2i", 0.0665, 0.745, 0.1121], ["O", "2i", 0.0967, 0.8681, 0.9187], ["O", "2i", 0.2665, 0.1813, 0.8163], ["O", "2i", 0.4345, 0.7405, 0.1134], ["O", "2i", 0.4603, 0.871, 0.9221], ["Cl", "2i", 0.0732, 0.0043, 0.6387], ["Cl", "2i", 0.3396, 0.6359, 0.7448], ["Cl", "2i", 0.431, 0.9728, 0.3529]], "relaxed_in": "r²SCAN+rVV10", "before_relaxation": {"source": "a measured one from the Crystallography Open Database", "space_group": "P-1", "cell": {"a": 7.476, "b": 8.086, "c": 11.285, "alpha": 80.86, "beta": 83.95, "gamma": 86.59}, "sites": [["N", "2i", 0.2132, 0.3254, 0.4248], ["N", "2i", 0.2275, 0.5715, 0.3327], ["H", "2i", 0.068, 0.3939, 0.1757], ["H", "2i", 0.1714, 0.1866, 0.8693], ["H", "2i", 0.1982, 0.2342, 0.2134], ["H", "2i", 0.2019, 0.2162, 0.4399], ["H", "2i", 0.2288, 0.6585, 0.2749], ["H", "2i", 0.2481, 0.3874, 0.5935], ["H", "2i", 0.2592, 0.6791, 0.4854], ["H", "2i", 0.2804, 0.4026, 0.1393], ["H", "2i", 0.359, 0.2042, 0.8507], ["Sn", "2i", 0.2989, 0.9327, 0.7736], ["C", "2i", 0.1599, 0.8079, 0.0178], ["C", "2i", 0.187, 0.3569, 0.2014], ["C", "2i", 0.2088, 0.4176, 0.3164], ["C", "2i", 0.238, 0.4238, 0.5101], ["C", "2i", 0.245, 0.5808, 0.4517], ["C", "2i", 0.3663, 0.8049, 0.0176], ["O", "2i", 0.0676, 0.7477, 0.1101], ["O", "2i", 0.0984, 0.8685, 0.9173], ["O", "2i", 0.2658, 0.179, 0.8182], ["O", "2i", 0.4338, 0.7392, 0.1108], ["O", "2i", 0.4545, 0.8696, 0.9197], ["Cl", "2i", 0.0743, 0.0116, 0.6403], ["Cl", "2i", 0.3305, 0.6485, 0.7412], ["Cl", "2i", 0.4435, 0.9697, 0.351]]}}, "values": {"formation_energy_eV_per_atom": -0.728, "energy_above_hull_meV_per_atom": 133, "cohesive_energy_eV_per_atom": 4.52, "band_gap_eV": 3.26, "gap_is_direct": true, "least_direct_gap_eV": 3.26, "density_g_per_cm3": 2.14, "volume_Å3_per_atom": 12.37, "magnetic_order": "none", "formation_energy_with_spin_orbit_eV_per_atom": -0.728, "band_gap_with_spin_orbit_eV": 3.27, "least_direct_gap_with_spin_orbit_eV": 3.27, "covalent_groups_of_non_metals_per_formula_unit": {"C4H7N2": 1, "H2O": 1, "C2O4": 1}, "dimensions_of_bonding": 0, "is_polar": false, "nearest_neighbours_Å": {"H–O": 1.01, "N–H": 1.01, "H–C": 1.07, "C–O": 1.23, "N–C": 1.34, "Sn–O": 2.12, "Sn–Cl": 2.37}, "neighbours": {"N1 and N2": "1 H at 1.01 to 1.02 Å and 2 C at 1.34 to 1.38 Å (C–N–C 110 to 111°)", "H1, H3, H6, H7 and H8": "1 C at 1.07 to 1.09 Å", "H2 and H9": "1 O at 1.01 Å, facing 1 O at 1.55 to 1.58 Å (O–H···O 165°)", "H4": "1 N at 1.01 Å, facing 1 Cl at 2.57 Å (N–H···Cl 129°)", "H5": "1 N at 1.02 Å, facing 1 O at 2.05 Å (N–H···O 141°)", "Sn": "3 O at 2.12 Å and 3 Cl (1 at 2.37, 1 at 2.38 and 1 at 2.40 Å) [SnO₃Cl₃ octahedron, angles 78 to 101°]", "C1 and C6": "2 O at 1.23 to 1.28 Å (126° apart) and 1 C at 1.55 Å", "C2": "3 H at 1.09 Å and 1 C at 1.47 Å", "C3": "2 N at 1.34 Å (106° apart) and 1 C at 1.47 Å", "C4 and C5": "1 H at 1.07 to 1.08 Å, 1 C at 1.36 Å and 1 N at 1.38 Å (C–C–N 106 to 107°)", "O1 and O4": "1 C at 1.23 Å", "O2 and O5": "1 C at 1.28 Å and 1 Sn at 2.12 Å (C–O–Sn 114°)", "O3": "2 H at 1.01 Å (113° apart) and 1 Sn at 2.12 Å", "Cl1, Cl2 and Cl3": "1 Sn at 2.37 to 2.40 Å"}, "lowest_mixture_of_other_formulas": [{"formula": "NH4Cl", "space_group": "P-43m", "share_of_atoms": 0.375, "formation_energy_eV_per_atom": -0.706, "structure_is_from": "the Materials Project"}, {"formula": "CO2", "space_group": "Pa-3", "share_of_atoms": 0.173, "formation_energy_eV_per_atom": -1.384, "structure_is_from": "the Materials Project"}, {"formula": "C", "share_of_atoms": 0.173}, {"formula": "(NH4)2SnCl6", "space_group": "Fm-3m", "share_of_atoms": 0.123, "formation_energy_eV_per_atom": -0.899, "structure_is_from": "the Materials Project"}, {"formula": "SnO2", "space_group": "P4_2/mnm", "share_of_atoms": 0.086, "formation_energy_eV_per_atom": -1.953, "structure_is_from": "the Materials Project"}, {"formula": "SnCl4·8H2O", "space_group": "C2/c", "share_of_atoms": 0.07, "formation_energy_eV_per_atom": -1.125, "structure_is_from": "the Materials Project"}], "energy_above_that_mixture_meV_per_atom": 133}, "measured": ["Measured at 120 K: a = 7.476 Å, b = 8.086 Å, c = 11.285 Å, α = 80.86°, β = 83.95° and γ = 86.59° (Diop et al., Acta Crystallographica E, 2015; COD 2240619). The relaxed volume is 3.9% smaller. In the measured cell, the relaxed fractional coordinates put every atom but H within 0.13 Å of its measured place, and every H within 0.33 Å. A measured place of H is often rough, above all where it was found with X-rays, which hardly see H and put it too near the atom that it is bonded to.", "Measured: volume 12.87 Å³/atom (120 K, diffraction)."], "notes_on_the_results": {"notes": ["The strongest bonds, judged by their lengths, form separate C₄H₇N₂ and SnH₂C₂O₅Cl₃ groups, and the shortest contact between those is H–O at 1.55 Å. That joins two of one kind of part, and not parts of different kinds. Between atoms other than H it is O–O at 2.54 Å.", "Started from a learned potential's guess instead, DFT ends with 18 of the 52 atoms over 0.15 Å from the places that are given, by up to 0.66 Å for H, in a cell that is strained by up to 2%. That is 6 meV lower for all 52 atoms together.", "The formation energy is relative to N₂ molecules, H₂ molecules, grey Sn, graphite, O₂ molecules and Cl₂ molecules.", "The relaxed crystal is itself among the listed phases, and the Materials Project or the COD lists a sample in its space group.", "No moments survive from a start with parallel spins.", "The band gap is direct, at Γ. The valence bands are as high at the zone-boundary point k = (0, 0.5, 0), to within 0.01 eV. Here k is in the reciprocal axes of the conventional cell."]}, "run_times": {"relaxation_and_ground_state": ["The learned potential PET-MAD, first guess at the structure, which DFT may not use (52 atoms): 40 s on 4 vCPUs (AMD EPYC).", "r²SCAN+rVV10 single point, 3 runs (52 atoms): from 10 s (12 k-points) to 24 s (18 k-points, spin-polarised) on 16 vCPUs (Intel Xeon), summing to 57 s.", "r²SCAN+rVV10 relaxation, 5 runs (52 atoms): from 29 s (12 k-points, 9 steps) to 85 s (18 k-points, 15 steps) on 16 vCPUs (Intel Xeon), summing to 4.3 min.", "r²SCAN+rVV10 single point with band energies, 2 runs (52 atoms, 18 k-points): 28 s (bands at 29 k-points) and 54 s (bands at 94 k-points) on 16 vCPUs (Intel Xeon).", "r²SCAN+rVV10+SOC single point with band energies (52 atoms, 12 k-points, bands at 12 k-points): 38 s on 16 vCPUs (Intel Xeon).", "Together these used 2.0 vCPU-hours."]}}